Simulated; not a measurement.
{"series": "Exchange of hydroxide, oxide or water for C₅H₈O₂, to give M(V) with 1 × acetylacetonate, at a net charge of 0", "what_changes": "the element M", "about": "These values are gathered from the members' own records, and the series may have further members that aren't given here. A pair of members is compared in the methods that have both. The methods disagree on it if two put it in opposite orders, each by more than any stated margin, and it's otherwise too close to tell if one is within that margin. Signs are counted likewise. A percentage is null where the mean size is within the margin. Agreement between methods doesn't show that they're right.", "quantities": [{"quantity": "log₁₀ K of exchange, with 12 outer waters", "methods_and_checks": ["Single points in def2-TZVPD and SMD water, with any CCSD(T) in a local approximation (DLPNO) and near its basis limit, on B3LYP-D4's structures and vibrations of the lowest forms that a learned potential proposed, at 25 °C. Any CCSD(T) has ωB97M-V's outer waters. All methods share their arrangements, which scatter by about 6 kJ/mol a solute, so small differences between members may be chance. We found too few measured constants of this sort to check it. As a rough guide, this is the check of our binding constants. Against 553 binding constants that were measured, or follow from measured constants, ωB97M-V's values with 12 outer waters were 2.5 powers of ten off on average (50% of their mean size), with a mean error of +1.8.", {"for": ["Nb", "Ta"], "about": "The local approximation can err more for a metal's oxo ions than for other species. On seven such reactions it was within 0.04 eV of canonical CCSD(T) for four, and off by 1.0, 2.2 and 2.3 powers of ten for the rest, the last being for HMnO₄'s pKa with no outer waters, which it puts at −2.0 against the canonical −4.3 (about 50% off)."}], "members": [{"member": "Nb", "note": "[NbO(OH)₃(H₂O)₂] + C₅H₈O₂ ⇌ [NbO(C₅H₇O₂)(OH)₂(H₂O)] + 2 H₂O.", "ωB97M-V": 6.4, "PBE0-D3(BJ)": 8.8, "r²SCAN-D4": 9.0, "CCSD(T)": 6.0}, {"member": "Mo", "note": "[MoO(OH)₃(H₂O)] + C₅H₈O₂ ⇌ [MoO(C₅H₇O₂)(OH)₂(H₂O)] + H₂O.", "ωB97M-V": 4.1, "PBE0-D3(BJ)": 4.8, "r²SCAN-D4": 6.0}, {"member": "Ta", "note": "[TaO(OH)₃(H₂O)₂] + C₅H₈O₂ ⇌ [Ta(C₅H₇O₂)(OH)₄] + 2 H₂O.", "ωB97M-V": 4.2, "PBE0-D3(BJ)": 6.9, "r²SCAN-D4": 7.3}]}, {"quantity": "log₁₀ K of exchange, with no outer waters", "methods_and_checks": ["Single points in def2-TZVPD and SMD water, with any CCSD(T) in a local approximation (DLPNO) and near its basis limit, on B3LYP-D4's structures and vibrations of the lowest forms that a learned potential proposed, at 25 °C. Each species' form was chosen by ωB97M-V, allowing for outer waters, and so needn't be its lowest without them, or in another method. We found too few measured constants of this sort to check it. As a rough guide, this is the check of our binding constants. Against 553 binding constants that were measured, or follow from measured constants, ωB97M-V's values with no outer waters were 9.3 powers of ten off on average (185% of their mean size), with a mean error of +9.3.", {"for": ["Nb", "Ta"], "about": "The local approximation can err more for a metal's oxo ions than for other species. On seven such reactions it was within 0.04 eV of canonical CCSD(T) for four, and off by 1.0, 2.2 and 2.3 powers of ten for the rest, the last being for HMnO₄'s pKa with no outer waters, which it puts at −2.0 against the canonical −4.3 (about 50% off)."}], "members": [{"member": "Nb", "note": "[NbO(OH)₃(H₂O)₂] + C₅H₈O₂ ⇌ [NbO(C₅H₇O₂)(OH)₂(H₂O)] + 2 H₂O.", "ωB97M-V": 6.3, "PBE0-D3(BJ)": 8.4, "r²SCAN-D4": 8.7, "LC-ωPBE-D3(BJ)": 5.8, "CCSD(T)": 5.9}, {"member": "Mo", "note": "[MoO(OH)₃(H₂O)] + C₅H₈O₂ ⇌ [MoO(C₅H₇O₂)(OH)₂(H₂O)] + H₂O.", "ωB97M-V": 4.5, "PBE0-D3(BJ)": 5.7, "r²SCAN-D4": 7.1, "LC-ωPBE-D3(BJ)": 3.3}, {"member": "Ta", "note": "[TaO(OH)₃(H₂O)₂] + C₅H₈O₂ ⇌ [Ta(C₅H₇O₂)(OH)₄] + 2 H₂O.", "ωB97M-V": 7.8, "PBE0-D3(BJ)": 9.7, "r²SCAN-D4": 10.5, "LC-ωPBE-D3(BJ)": 7.5}]}, {"quantity": "the product's shortest bond from the centre to that ligand, in Å", "methods_and_checks": ["B3LYP-D4 in C-PCM water, with no outer waters. Each species' form was chosen by ωB97M-V, allowing for outer waters, and so needn't be its lowest without them, or in another method."], "members": [{"member": "Nb", "note": "In [NbO(C₅H₇O₂)(OH)₂(H₂O)].", "B3LYP-D4": 2.109}, {"member": "Mo", "note": "In [MoO(C₅H₇O₂)(OH)₂(H₂O)].", "B3LYP-D4": 2.069}, {"member": "Ta", "note": "In [Ta(C₅H₇O₂)(OH)₄].", "B3LYP-D4": 2.098}]}]}